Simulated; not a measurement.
{"formula": "Y3Ga5O12", "space_group": "Ia-3d", "property": "relaxed structure and ground state", "method": {"name": "r²SCAN", "program": "dft", "in_general": "The crystal is relaxed with density functional theory in a plane-wave PAW code, using r²SCAN, a meta-GGA functional, with spin. DFT starts from a learned potential's guess (PET-MAD or PET-OMat) where that lies near the starting structure, and from the starting structure too where the guess goes far. A few collinear magnetic orders are tried wherever a moment survives, and the relaxation keeps the starting symmetry unless such an order lowers it. All this is at 0 K, for perfectly ordered crystals, without zero-point energy, spin–orbit coupling, a Hubbard U or long-range dispersion forces."}, "values": {"volume_Å3_per_atom": 11.58, "density_g_per_cm3": 5.79, "formation_energy_eV_per_atom": -2.82, "cohesive_energy_eV_per_atom": 5.85, "band_gap_eV": 4.27, "least_direct_gap_eV": 4.27, "magnetic_order": "none"}, "structure": {"cell": {"a": 12.282}, "sites": [["Y", "24c", 0.125, 0, 0.25], ["Ga", "16a", 0, 0, 0], ["Ga", "24d", 0.375, 0, 0.25], ["O", "96h", 0.0276, 0.0552, 0.6499]], "relaxed_in": "r²SCAN", "starting_structure": "a measured one from the Crystallography Open Database", "before_relaxation": {"space_group": "Ia-3d", "cell": {"a": 12.273}, "sites": [["Y", "24c", 0.125, 0, 0.25], ["Ga", "16a", 0, 0, 0], ["Ga", "24d", 0.375, 0, 0.25], ["O", "96h", 0.0274, 0.0546, 0.6493]]}}, "measured": ["Measured at an unlisted temperature: a = 12.273 Å (Nakatsuka et al., Acta Crystallographica B, 1995; COD 2101373). The relaxed volume is 0.2% larger. In the measured cell, the relaxed fractional coordinates put every atom within 0.02 Å of its measured place."], "notes_on_the_results": {"notes": ["Relaxed Y₃Ga₅O₁₂: space group Ia-3d, 80 atoms in the primitive cell, 11.58 Å³ per atom, 5.79 g/cm³", "Neighbours: Y has 8 O (4 at 2.34 and 4 at 2.44 Å). Ga1 has 6 O at 1.99 Å [GaO₆ octahedron, angles 84 to 96°]. Ga2 has 4 O at 1.84 Å [GaO₄ tetrahedron, angles 99 to 115°]. O has 2 Ga at 1.84 and 1.99 Å (127° apart) and 2 Y at 2.34 and 2.44 Å. The shortest Y–Ga distance is 3.07 Å, Ga–Ga 3.43 Å and Y–Y 3.76 Å.", "Formation energy: −2.820 eV per atom, from hcp Y (space group P6_3/mmc, ferromagnetic in r²SCAN, unlike the real metal; the moments lower it by about 40 meV per atom), α-Ga (space group Cmce) and O₂ molecules.", "Magnetism: no moments survive from a start with parallel spins.", "Band gap (r²SCAN): 4.27 eV, direct, at Γ."]}, "run_times": {"this_calculation": ["The learned potential PET-MAD, first guess at the structure, which DFT may not use (80 atoms): 13 s on 4 vCPUs (AMD EPYC).", "r²SCAN single point, 2 runs (80 atoms): 3 s (4×4×4 k-mesh) and 6 s (3×3×3 k-mesh, spin-polarised) on one H100 GPU.", "r²SCAN relaxation (80 atoms, 3×3×3 k-mesh, 4 steps): 7 s on one H100 GPU.", "r²SCAN single point with band energies (80 atoms, 3×3×3 k-mesh, bands at 8 k-points): 33 s on 16 vCPUs (Intel Xeon Platinum 8488C).", "r²SCAN single point with band energies (80 atoms, 3×3×3 k-mesh, bands at 2 k-points): 82 s on 4 vCPUs (Intel Xeon 6975P-C).", "Together these used 15 vCPU-minutes and 16 s of an H100."]}}